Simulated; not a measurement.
{"step": "OCHNCH(O)CO* → OCHNCHCO* + O*", "face": "Cu(111)", "about": "Part of a network of reactions for the thermal atomic layer deposition of Cu on itself. The slab was cut from the crystal at rev-vdW-DF2's lattice (a = 3.608 Å), and is 6.2 Å thick, with its lowest 50% of atoms held. In rev-vdW-DF2's tests of this slab with Cl, CO and an adatom, a finer k-mesh than the energies' moved an energy of adsorption by up to 0.02 eV (1.4%), a wider cell (where the site was the same) by 0.03 eV (2.2%), and more held layers by 0.04 eV (3.0%), where the percentages are of those energies' mean size.", "method": "Plane-wave PAW DFT in our DFT code. rev-vdW-DF2 made the structures and vibrations, from starts that learned potentials proposed, and r²SCAN+rVV10, optB88-vdW and RPBE are single points on those structures. optB88-vdW is close kin to rev-vdW-DF2, so their agreement shows little, and RPBE has no dispersion, so it binds large fragments too weakly. A star marks what is adsorbed. Each fragment is alone in its cell on a clean face, where a film that grows is crowded and rough. Energies are electronic, with no zero-point energy unless they say so. The slab is Cu64, with its lowest 32 atoms held, in a cell of 0.90 nm² by 22.5 Å, with a dipole correction. Its k-mesh is 2×2 shifted for structures and 4×4 shifted for energies, which are extrapolated from a Gaussian smearing of 0.2 eV. Each energy had a search for lower electronic states. rev-vdW-DF2's also tested for a magnet, and the other methods have spin only where it found one. Wavenumbers are with the slab held still, so by the reduced mass the stretch of a bond to one of its atoms is too low, by up to about half where that atom is much the lighter. Reactants and products are each at their lowest found, and apart, from runs that aren't among those timed here. Atoms count as bonded within 1.22 times the sum of their covalent radii plus 0.1 Å, and hollows of different stacking aren't told apart.", "search": "The learned potential PET-MAD began 18 scans and 40 guesses with the bonds half made, and refined the lowest, which it also tried at 24 other places. Another learned potential climbed from 32 copies of the lowest tops. DFT tried 3 of the lowest paths, and a lower one may exist. Moves between sites and conformers are taken to be faster than the step. One calculator jumped between all these structures, which is the likely cause of any warning on its trajectory's energy.", "known_errors": ["Against 15 barriers of small molecules on Ru, Rh, Ir and NiAl, derived from measurements (three are those of functionals that match molecular beams, one of them RPBE), the mean absolute error was 0.41 eV (46% of the mean size) in rev-vdW-DF2, 0.50 (55%) in r²SCAN+rVV10, 0.35 (39%) in optB88-vdW and 0.16 (18%) in RPBE. On average rev-vdW-DF2 put the 7 from the gas 0.56 eV (77%) too low, the 5 splittings on the surface 0.29 eV (31%) too low and the 3 recombinations 0.28 eV (22%) too high. In rev-vdW-DF2, 29 differences between them of over 0.2 eV (0.87 on average) were 58% off, and 86% had the right sign. So rev-vdW-DF2 missed our pass mark (0.2 eV and 25%, with differences under 50% off and 85% right in sign). RPBE met it. Trends between faces are barely tested. No measured case had a halogen, a precursor or a large ligand, or was on Mo or a silicide.", "A random 162 steps were searched again on PET-MAD alone, about three times as hard and from another seed. In rev-vdW-DF2 its top was over 0.1 eV lower (about 14% of a typical barrier) in 24, and that much higher in 11. Only 10 of the lower ones were converged saddles that lead to the products, and those were at most 0.5 eV lower.", "As a test of the program alone, VASP made r²SCAN+rVV10 single points on the same structures for 1099 steps of smaller fragments without spin. Its barriers differed from our DFT code's by a mean 0.004 eV (0.6% of their mean size), and by at most 0.03."], "outcome": "The top is a saddle that was converged on DFT's forces, with a negative curvature along its mode. DFT relaxations from its two sides gave the structures before and after it. Those could stop at 0.05 eV/Å, so either may be a shelf and no true minimum.", "top_above_the_reactants_eV": {"rev-vdW-DF2": 0.85, "r²SCAN+rVV10": 0.78, "optB88-vdW": 0.87, "RPBE": 1.11, "range": "0.33 eV, 37% of their mean size (0.09 eV without RPBE)"}, "reaction_energy_eV": {"rev-vdW-DF2": 0.34, "r²SCAN+rVV10": 0.15, "optB88-vdW": 0.36, "RPBE": 0.55, "range": "0.40 eV, 114% of their mean size (0.21 eV without RPBE)", "signs": "agree"}, "rates": {"about": "By transition-state theory, at kT/h over the highest in free energy of the top and the two sides, with no tunnelling, diffusion or count of equivalent paths. Where two fragments meet, a constant is per site, and is to be multiplied by both coverages. The adsorbate's atoms vibrate harmonically on a rigid slab, with imaginary modes and those under 50 cm⁻¹ raised to that, which understates the entropy of what is loosely bound.", "°C": [200, 300, 400], "forward": {"rev-vdW-DF2_zero_point_change_to_the_top_eV": -0.06, "rev-vdW-DF2_prefactor_over_the_top_at_300_°C_per_s": "1.9e+12", "log10_rate_constant_per_s": {"rev-vdW-DF2": [3.8, 5.3, 6.4], "r²SCAN+rVV10": [4.6, 6.0, 6.9], "optB88-vdW": [3.6, 5.2, 6.3], "RPBE": [1.1, 3.1, 4.5], "range": [3.5, 2.9, 2.4], "range_without_RPBE": [1.0, 0.8, 0.6]}}, "backward": {"rev-vdW-DF2_zero_point_change_to_the_top_eV": 0.0, "rev-vdW-DF2_prefactor_over_the_top_at_300_°C_per_s": "3.3e+12", "log10_rate_constant_per_s": {"rev-vdW-DF2": [7.1, 8.0, 8.7], "r²SCAN+rVV10": [5.8, 6.9, 7.8], "optB88-vdW": [7.1, 8.1, 8.7], "RPBE": [6.5, 7.6, 8.3], "range": [1.3, 1.2, 0.9], "range_without_RPBE": [1.3, 1.2, 0.9]}}}, "in_rev-vdW-DF2": {"apart": {"OCHNCH(O)CO*": "C to 1 Cu; O to 2 Cu; N to 1 Cu; O to 1 Cu", "O*": "O to 3 Cu", "OCHNCHCO*": "O to 1 Cu (×2); C to 2 Cu; N to 1 Cu"}, "along_the_path": {"before": {"eV_against_the_top_on_the_structures_mesh": -0.9, "parting_C3–O5_Å": 1.34, "bonded": "C to 1 Cu; O to 1 Cu (×2); N to 1 Cu"}, "top": {"eV_against_the_top_on_the_structures_mesh": 0.0, "parting_C3–O5_Å": 1.96, "bonded": "O to 1 Cu (×2); C to 2 Cu; O to 3 Cu; N to 1 Cu"}, "after": {"eV_against_the_top_on_the_structures_mesh": -0.39, "parting_C3–O5_Å": 2.98, "bonded": "O to 1 Cu (×2); C to 2 Cu; O to 3 Cu; N to 1 Cu"}}, "at_the_top": {"bonds_to_the_slab_Å": {"O1–Cu(s)": [2.2], "C2–Cu(s)": [2.04, 2.12], "O5–Cu(s)": [1.97, 1.98, 2.0], "N6–Cu(s)": [2.0], "O9–Cu(s)": [2.08]}, "own_bonds_Å": {"O1–C2": 1.26, "C2–C3": 1.5, "C3–H4": 1.1, "C3–N6": 1.35, "N6–C7": 1.35, "C7–H8": 1.11, "C7–O9": 1.25}, "bader_charge_e": -1.6, "bader_charges_e": {"O1": -1.06, "C2": 0.6, "C3": 0.6, "H4": 0.08, "O5": -0.91, "N6": -1.18, "C7": 1.34, "H8": 0.06, "O9": -1.12}, "work_function_eV": {"clean": 5.02, "with_it": 4.6}, "d_band_centre_of_the_bonded_atoms_when_clean_eV": -2.44, "largest_move_of_a_slab_atom_Å": 0.15, "wavenumbers_cm-1": "328i 89 122 138 187 207 225 287 302 322 364 381 426 485 522 721 894 949 988 1211 1215 1323 1371 1414 1529 2917 3004", "structure_Å": "O1 0.00 0.00 2.09; C2 -0.08 -1.17 1.63; C3 0.63 -2.29 2.33; H4 1.06 -2.09 3.32; O5 2.27 -2.14 1.27; N6 0.29 -3.55 1.96; C7 0.76 -4.59 2.67; H8 0.98 -4.43 3.74; O9 0.95 -5.72 2.17; Cu(s) -0.13 0.88 0.08; Cu(s) -1.39 -1.44 0.10; Cu(s) 1.12 -1.33 -0.12; Cu(s) 2.46 -3.66 0.02; Cu(s) 3.73 -1.36 0.14; Cu(s) -0.17 -3.71 0.02; Cu(s) 1.14 -5.89 0.11"}}, "run_times": ["a search for a fragment's poses with the learned potential PET-MAD (73 atoms): 1,025 s on 16 vCPUs (AMD EPYC).", "a search for a step's saddles with the learned potential PET-MAD (73 atoms): 448 s on 16 vCPUs (Intel Xeon).", "rev-vdW-DF2 search for a saddle and its ends in our DFT code, with the learned potential PET-MAD choosing the steps (73 atoms): 2,511 s on 16 vCPUs (Intel Xeon).", "rev-vdW-DF2 relaxation of a slab in our DFT code (64 atoms): 33 s on 16 vCPUs (AMD EPYC).", "rev-vdW-DF2 single point on a slab in our DFT code, with a search for lower electronic states, 3 runs (64 to 73 atoms): 61 to 495 s each on 16 vCPUs (AMD EPYC, Intel Xeon).", "r²SCAN+rVV10 single point on a slab in our DFT code, with a search for lower electronic states, 2 runs (64 to 73 atoms): 156 to 348 s each on 16 vCPUs (AMD EPYC, Intel Xeon).", "optB88-vdW single point on a slab in our DFT code, with a search for lower electronic states, 2 runs (64 to 73 atoms): 51 to 74 s each on 16 vCPUs (AMD EPYC).", "RPBE single point on a slab in our DFT code, with a search for lower electronic states, 2 runs (64 to 73 atoms): 42 to 43 s each on 16 vCPUs (AMD EPYC).", "searches for saddles and their ends with a learned potential, and not DFT (73 atoms): 22 s on one shared H100.", "rev-vdW-DF2 force constants of an adsorbate by finite differences in our DFT code, 2 runs (73 atoms): 467 to 509 s each on 16 vCPUs (Intel Xeon)."]}